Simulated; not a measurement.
{"formula": "K2SrCd2S4", "space_group": "C2/m", "property": "refractive index and optical absorption", "method": {"name": "r²SCAN+rVV10 by independent particles, moved to HSE06's gap, without excitons, local fields, phonons or spin–orbit coupling", "program": "dft", "known_error": "In our tests on 54 crystals with direct gaps over 1.2 eV, it missed the refractive index measured below the gap by 3% on average, while Abbe numbers were about a quarter too high, and absorption near the edge was often only half the measured."}, "notes": ["The onsets share the error of HSE06's gap. In our tests on 150 semiconductors to which it gave 1 to 4 eV, HSE06 missed the measured gap by 0.3 eV on average, and was up to about 1 eV too narrow in ionic ones.", "The remaining notes are on the crystal's structure and ground state.", "The gap in r²SCAN+rVV10 is typically 20 to 30% too narrow, by our tests."], "values": {"refractive_index_at_long_wavelengths": 2.09, "electronic_permittivity": 4.35, "refractive_index_at_589_nm": 2.19, "refractive_index_at_589_nm_by_polarisation": {"at 12° from c": 2.16, "along b": 2.19, "at 32° from a": 2.21}, "birefringence_at_long_wavelengths": 0.044, "birefringence_at_589_nm": 0.044, "abbe_number": null, "onset_of_direct_absorption_at_1_per_μm_eV": 2.85, "onset_above_band_gap_eV": 0.23, "onset_of_direct_absorption_at_10_per_μm_eV": 3.96, "direct_absorption_at_589_nm_per_μm": 0, "efficiency_of_an_ideal_solar_cell_0.5_μm_thick_by_direct_absorption_percent": 7.1}, "structure": {"cell": {"a": 15.935, "b": 4.193, "c": 7.743, "beta": 110.49}, "sites": [["K", "4i", 0.121, 0, 0.5434], ["Sr", "2a", 0, 0, 0], ["Cd", "4i", 0.3287, 0, 0.0186], ["S", "4i", 0.2104, 0, 0.1913], ["S", "4i", 0.4807, 0, 0.2504]], "relaxed_in": "r²SCAN+rVV10", "starting_structure": "a calculated one from the Alexandria database"}, "ground_state": {"method": "r²SCAN+rVV10", "program": "dft", "energy_above_hull_meV_per_atom": 32, "magnetic_order": "none"}, "notes_on_the_results": {"notes": ["Every transition is moved up by 0.61 eV, which makes the least direct gap 2.63 eV, as in HSE06. That is also its band gap, to within 0.02 eV.", "The transition across r²SCAN+rVV10's least direct gap, at Γ, is weak: its Kane energy 2|p|²/m is 0.92 eV, as a mean over polarisations. The first transition at that point whose mean Kane energy is 1 eV or more lies 0.23 eV higher.", "Some polarisation reaches 1 per μm at 2.66 eV, and at 3.15 eV all of them do, a spread of 0.49 eV. The first polarisation lies at 7° from c and the last at 33° from a, 85° apart.", "Up to 10 eV, the mean ε₂, smoothed by 0.1 eV, has a peak of 7.4 at 6.2 eV.", "The mean index rises by 0.0951 from 656 to 486 nm, for an Abbe number of 12.5, which doesn't count, since the crystal absorbs at or near those wavelengths.", "Sunlight (AM1.5G) offers 4.8 mA/cm² above the band gap of 2.62 eV, of which a film 500 nm thick on a mirror, with no reflection at its front, absorbs 3.3. With only the radiative loss of a perfect absorber with that gap, a film's efficiency would be 7.1%."]}, "run_times": {"this_property": ["HSE06 single point with band energies (9 atoms, 48 k-points, bands at 4 k-points): 32 s on 16 vCPUs (Intel Xeon).", "r²SCAN+rVV10 single point with independent-particle optics (9 atoms, 80 k-points, 95 bands, k·p interpolation between the k-points): 84 s on 4 vCPUs (Intel Xeon).", "r²SCAN+rVV10 single point with independent-particle optics (9 atoms, 80 k-points, 1 k-point for the optics, 22 empty bands): 43 s on 4 vCPUs (Intel Xeon).", "Together these used 17 vCPU-minutes."]}}